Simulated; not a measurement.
{"formula": "HfAu", "space_group": "P4/nmm", "property": "relaxed structure and ground state", "method": {"name": "PBE+D3", "program": "dft", "in_general": "The crystal is relaxed with density functional theory in a plane-wave PAW code, using PBE+D3, with spin. That is PBE, a GGA functional, with the D3(BJ) correction for dispersion forces. DFT starts from a learned potential's guess (PET-MAD or PET-OMat) where that lies near the starting structure, and from the starting structure too where the guess goes far. A few collinear magnetic orders are tried wherever a moment survives, and the relaxation keeps the starting symmetry unless such an order lowers it. All this is at 0 K, for perfectly ordered crystals, without zero-point energy, spin–orbit coupling or a Hubbard U."}, "values": {"volume_Å3_per_atom": 19.03, "density_g_per_cm3": 16.39, "formation_energy_eV_per_atom": -0.555, "band_gap_eV": 0.0, "magnetic_order": "none"}, "structure": {"origin_choice": 2, "cell": {"a": 3.474, "c": 6.307}, "sites": [["Hf", "2c", 0.25, 0.25, 0.1467], ["Au", "2c", 0.25, 0.25, 0.6277]], "relaxed_in": "PBE+D3", "starting_structure": "a calculated one from the Materials Project", "before_relaxation": {"space_group": "P4/nmm", "origin_choice": 2, "cell": {"a": 3.484, "c": 6.321}, "sites": [["Hf", "2c", 0.25, 0.25, 0.1484], ["Au", "2c", 0.25, 0.25, 0.6286]]}}, "notes_on_the_results": {"notes": ["Relaxed HfAu: space group P4/nmm, 4 atoms in the primitive cell, 19.03 Å³ per atom, 16.39 g/cm³", "Neighbours: Hf has 6 Au (4 at 2.84, 1 at 3.03 and 1 at 3.27 Å) and 8 Hf (4 at 3.08 and 4 at 3.47 Å). Au has 6 Hf (4 at 2.84, 1 at 3.03 and 1 at 3.27 Å) and 4 Au at 2.94 Å.", "Formation energy: −0.555 eV per atom, from hcp Hf (space group P6_3/mmc) and fcc Au (space group Fm-3m).", "Magnetism: no moments. No lower state came from starting with parallel spins.", "Band gap (PBE+D3): none, so it is a metal. The density of states at the Fermi level, averaged over about 0.1 eV, is 0.50 per eV per atom."]}, "run_times": {"this_calculation": ["PBE+D3 single point, 4 runs (4 atoms): from 4 s (392 k-points, light settings) to 12 s (392 k-points, spin-polarised, light settings) on 4 vCPUs, summing to 33 s.", "PBE+D3 relaxation, 2 runs (4 atoms): 12 s (486 k-points, 6 steps) and 22 s (2,744 k-points, 5 steps) on 4 vCPUs.", "PBE+D3 single point with band energies (4 atoms, 576 k-points, bands at 270 k-points): 18 s on 4 vCPUs (AMD EPYC).", "s-dftd3, D3 dispersion energies at several volumes (4 atoms): 1 s on 4 vCPUs (Intel Xeon).", "Together these used 5.7 vCPU-minutes."]}}